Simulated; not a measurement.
{"material": "amorphous Hf₄₀Zr₃₆Al₂₄ oxynitride with 8% N", "family": "amorphous high-κ oxides", "design": {"base": "Hf", "second": "Al", "second_percent": 24, "third": "Zr", "third_percent": 36, "fourth": null, "fourth_percent": 0, "nitrogen": 8}, "nominal_atomic_percent": {"Al": 8.55, "Hf": 14.25, "N": 5.15, "O": 59.23, "Zr": 12.82}, "method": "One cell of this glass, which learned potentials quenched from the melt and DFT then relaxed. One cell's values scatter about the glass's. Springs kept the hot anions from pairing. So fast a quench leaves more disorder than a real glass has, and the composition may really crystallise or unmix. VASP then calculated the cells in r²SCAN+rVV10 at one k-point, without spin. A cell counts as relaxed if no force is over 0.15 eV/Å. A learned potential proposes how the ions follow a strain or a field, and directions in which it slides are pinned. That can leave one cell's modulus a fifth too high. The moduli are Voigt's averages, an upper bound. Neighbours are counted within 1.32 times the cation's usual distance to its three nearest anions, and their means are over the cations. The mean bond length averages each kind of bond's median. The formation energy is from the elements' crystals and molecules, whose runs had their own cutoff and k-meshes, with no correction. The electrons' responses are plain r²SCAN's. The spectrum is of independent electrons on a finer mesh, with the empty bands raised by HSE06's shift. Tauc's line is fitted where α is 30,000 to 200,000 per cm, and no gap is given where it ends well below the cells' lowest transitions. The index is at 633 nm, from ε∞ in a finite field, with that spectrum's dispersion.", "check_against_measurements": {"summary": "Against measurements on dense films and bulk glasses of oxides and oxynitrides, this method's mean error, and its root-mean-square error in a change, were: density 1% low and 5% (45 cases); Young's modulus 18% low and 21% (29 cases); index 1% high and 3% (34 cases); dielectric constant κ 3% low and 37% (76 cases); Tauc gap 13% low and 23% (31 cases, and 1 with no value). Over amorphous materials of all sorts, they were 1% high and 2% for 50 bond lengths, and 1% high and 13% for 53 coordination numbers. No formation energy or thermal conductivity was compared.", "properties": {"density": {"bar": "met", "least_change_taken_as_resolved": "12%"}, "Young's modulus": {"bar": "missed, with an error in a change of 21% (23% among films), against a bar of 11% and 64% for predicting no change", "least_change_taken_as_resolved": "26%"}, "refractive index": {"bar": "missed, with an error in a change of 4.1% among films, against a bar of 3.5% and 19% for predicting no change", "least_change_taken_as_resolved": "7%"}, "dielectric constant κ": {"bar": "missed, with an error in a change of 37% (45% among films), against a bar of 15% and 90% for predicting no change", "least_change_taken_as_resolved": "57%"}, "Tauc gap": {"bar": "missed, with an error in a change of 23%, against a bar of 9% and 39% for predicting no change", "least_change_taken_as_resolved": "26%"}, "mean bond length": {"bar": "missed, with an error in a change of 2.7% among films, against a bar of 2% and 22% for predicting no change", "least_change_taken_as_resolved": "4%"}, "mean coordination number": {"bar": "missed, with an error in a change of 13% (15% among films), against a bar of 10% and 69% for predicting no change", "least_change_taken_as_resolved": "17%"}}}, "known_limit": "In the comparison with measurements, five of nine films with much La or Zr had a calculated κ of 1.6 to 1.8 times the measured one, though two of LaLuO₃ had a third too little. So a rise in κ that comes from adding either may not be real.", "atoms_in_the_cell": {"Al": 8, "Hf": 15, "N": 6, "O": 59, "Zr": 13}, "density_g_per_cm3": 6.711, "youngs_modulus_gpa": 156.046, "mean_coordination": 5.972, "mean_bond_length_angstrom": 2.068, "formation_energy_ev_per_atom": -3.378, "static_dielectric_constant": 15.689, "refractive_index": 2.093, "tauc_gap_ev": 4.215, "bulk_modulus_gpa": 132.197, "shear_modulus_gpa": 59.867, "electronic_dielectric_constant": 4.228, "hse06_gap_between_levels_at_gamma_ev": 4.415, "failures": [], "structure_from_the_learned_potential": {"cubic_cell_side_angstrom": 10.817, "positions_angstrom": {"Al": [[8.152, 4.025, 10.139], [9.362, 3.847, 4.55], [10.01, 2.182, 10.622], [5.848, 6.558, 0.291], [2.15, 2.381, 7.27], [7.319, 10.013, 7.458], [4.098, 0.891, 9.586], [2.316, 8.571, 6.442]], "Hf": [[10.432, 3.557, 7.322], [0.625, 5.823, 5.091], [1.309, 0.773, 1.056], [5.281, 4.283, 9.181], [4.661, 0.665, 6.48], [5.809, 4.162, 2.112], [6.984, 0.81, 9.968], [3.302, 6.116, 3.145], [5.07, 0.978, 2.283], [4.578, 4.048, 5.686], [2.612, 3.477, 0.566], [7.961, 5.539, 7.047], [3.605, 9.276, 0.966], [8.288, 8.26, 9.874], [10.396, 7.586, 7.503]], "N": [[1.364, 9.527, 0.791], [3.008, 8.06, 2.415], [7.829, 10.017, 0.034], [1.065, 1.412, 3.117], [7.576, 7.233, 0.687], [0.3, 3.686, 5.125]], "O": [[10.014, 0.995, 1.249], [7.254, 4.412, 8.6], [2.768, 1.581, 10.621], [1.936, 8.891, 4.671], [1.556, 3.988, 7.815], [10.38, 7.725, 5.36], [8.748, 6.781, 8.485], [5.357, 6.413, 9.377], [9.615, 5.448, 3.877], [8.109, 2.29, 10.684], [3.357, 9.93, 9.637], [7.756, 7.212, 5.808], [3.344, 1.337, 7.971], [10.142, 9.591, 3.31], [1.268, 6.475, 3.352], [3.06, 2.43, 5.693], [10.141, 8.946, 9.282], [0.48, 1.638, 7.155], [4.729, 5.906, 1.567], [5.355, 2.317, 9.455], [8.237, 0.517, 8.289], [6.241, 5.229, 5.978], [6.134, 2.507, 3.207], [8.895, 0.231, 4.999], [9.163, 4.683, 0.589], [6.542, 10.519, 5.968], [5.126, 9.585, 2.418], [4.651, 7.461, 4.4], [10.114, 5.582, 6.861], [10.394, 7.406, 1.492], [4.371, 2.804, 1.47], [5.26, 0.371, 0.283], [0.052, 0.774, 9.741], [7.243, 5.367, 2.915], [7.137, 0.202, 2.83], [3.693, 9.758, 6.193], [1.524, 6.879, 6.628], [7.603, 8.129, 3.408], [8.613, 3.733, 6.191], [6.824, 8.614, 8.465], [5.335, 8.371, 0.213], [2.4, 4.267, 2.43], [3.557, 7.654, 7.579], [4.918, 4.872, 3.843], [6.449, 4.597, 0.169], [0.723, 2.881, 0.482], [4.14, 4.639, 7.528], [4.686, 0.507, 4.315], [2.71, 5.031, 4.959], [0.816, 6.845, 9.027], [8.722, 2.469, 3.728], [9.02, 9.293, 6.988], [9.699, 3.348, 9.155], [3.312, 4.646, 9.968], [2.995, 7.512, 10.074], [5.534, 10.759, 8.374], [1.065, 9.345, 7.567], [3.156, 0.177, 2.064], [5.756, 2.371, 5.956]], "Zr": [[1.842, 3.031, 4.045], [4.784, 8.471, 8.96], [9.944, 0.847, 3.215], [8.988, 6.09, 1.881], [6.465, 6.559, 4.376], [1.427, 8.765, 9.735], [0.893, 8.379, 2.628], [3.822, 9.335, 4.073], [7.127, 1.272, 4.589], [2.583, 6.008, 8.46], [10.277, 0.028, 8.06], [6.971, 9.167, 1.659], [8.888, 8.93, 4.865]]}}, "structure_relaxed_by_dft": {"cubic_cell_side_angstrom": 10.811, "positions_angstrom": {"Al": [[8.147, 4.021, 10.125], [9.36, 3.846, 4.549], [10.003, 2.178, 10.613], [5.841, 6.547, 0.285], [2.154, 2.383, 7.271], [7.331, 10.006, 7.452], [4.096, 0.884, 9.589], [2.32, 8.569, 6.439]], "Hf": [[10.429, 3.548, 7.315], [0.643, 5.819, 5.098], [1.305, 0.766, 1.05], [5.28, 4.279, 9.174], [4.655, 0.674, 6.476], [5.807, 4.152, 2.112], [6.972, 0.812, 9.94], [3.297, 6.117, 3.134], [5.056, 0.972, 2.288], [4.57, 4.057, 5.679], [2.613, 3.472, 0.565], [7.956, 5.533, 7.034], [3.608, 9.263, 0.952], [8.3, 8.244, 9.874], [10.398, 7.575, 7.497]], "N": [[1.37, 9.52, 0.788], [2.998, 8.058, 2.421], [7.818, 10.003, 0.022], [1.059, 1.41, 3.111], [7.568, 7.229, 0.697], [0.304, 3.682, 5.118]], "O": [[10.006, 1.001, 1.244], [7.248, 4.416, 8.592], [2.778, 1.57, 10.628], [1.919, 8.888, 4.675], [1.557, 3.992, 7.802], [10.375, 7.71, 5.364], [8.74, 6.778, 8.471], [5.341, 6.41, 9.362], [9.609, 5.452, 3.885], [8.1, 2.285, 10.667], [3.371, 9.929, 9.629], [7.751, 7.208, 5.804], [3.353, 1.348, 7.976], [10.124, 9.586, 3.308], [1.261, 6.472, 3.35], [3.063, 2.426, 5.696], [10.141, 8.946, 9.271], [0.49, 1.636, 7.143], [4.721, 5.906, 1.562], [5.355, 2.312, 9.475], [8.239, 0.52, 8.28], [6.229, 5.235, 5.973], [6.151, 2.501, 3.192], [8.885, 0.229, 5.011], [9.149, 4.678, 0.589], [6.526, 10.518, 5.983], [5.116, 9.579, 2.422], [4.634, 7.455, 4.401], [10.12, 5.572, 6.866], [10.384, 7.407, 1.471], [4.35, 2.801, 1.496], [5.261, 0.354, 0.297], [0.057, 0.769, 9.728], [7.238, 5.357, 2.912], [7.141, 0.199, 2.831], [3.683, 9.761, 6.184], [1.534, 6.88, 6.632], [7.598, 8.116, 3.405], [8.612, 3.73, 6.191], [6.833, 8.615, 8.457], [5.335, 8.361, 0.204], [2.38, 4.274, 2.419], [3.566, 7.655, 7.575], [4.915, 4.864, 3.832], [6.436, 4.6, 0.166], [0.725, 2.88, 0.459], [4.143, 4.639, 7.524], [4.699, 0.516, 4.317], [2.713, 5.03, 4.958], [0.819, 6.845, 9.028], [8.717, 2.469, 3.739], [9.016, 9.286, 6.98], [9.684, 3.346, 9.146], [3.319, 4.643, 9.97], [3.0, 7.52, 10.09], [5.532, 10.755, 8.383], [1.065, 9.341, 7.559], [3.144, 0.164, 2.082], [5.75, 2.378, 5.959]], "Zr": [[1.847, 3.02, 4.036], [4.799, 8.481, 8.944], [9.92, 0.848, 3.209], [8.991, 6.081, 1.891], [6.452, 6.555, 4.366], [1.425, 8.768, 9.727], [0.884, 8.369, 2.63], [3.806, 9.339, 4.06], [7.115, 1.272, 4.596], [2.599, 6.015, 8.471], [10.28, 0.027, 8.038], [6.957, 9.17, 1.652], [8.882, 8.913, 4.867]]}}, "run_times": ["melt and quench on the learned potential PET-MAD-S 1.6 (with VASP's single points, to correct its pressure), 6 runs (101 to 104 atoms): 4,802 to 6,524 s each on 4 vCPUs (Intel Xeon).", "r²SCAN+rVV10 relaxation in VASP, 6 runs (101 to 104 atoms): 328 to 725 s each on 16 vCPUs (AMD EPYC, Intel Xeon).", "r²SCAN response to a field in VASP, 4 runs (101 atoms): 1,396 to 2,074 s each on 16 vCPUs (AMD EPYC, Intel Xeon).", "r²SCAN+rVV10 force constants in VASP, 4 runs (101 atoms): 664 to 1,002 s each on 16 vCPUs (AMD EPYC, Intel Xeon).", "r²SCAN+rVV10 elastic constants in VASP, 6 runs (101 to 104 atoms): 1,076 to 1,595 s each on 16 vCPUs (AMD EPYC, Intel Xeon).", "HSE06 levels in VASP, 4 runs (101 atoms): 235 to 324 s each on 16 vCPUs (AMD EPYC).", "r²SCAN optical spectrum in VASP, 4 runs (101 atoms): 491 to 1,123 s each on 16 vCPUs (AMD EPYC, Intel Xeon)."]}